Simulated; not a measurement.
{"formula": "Ba2FeRuO6", "space_group": "Fm-3m", "property": "electric field gradients and quadrupole couplings", "method": {"name": "r²SCAN+U (U = 2.5 eV on Fe)", "program": "dft", "known_error": "In our tests on 74 crystals, none a known magnet or with a U, 83 quadrupole couplings lay typically 10% from the measured ones, but small ones can be far off, and in four salts with nearly degenerate d orbitals Fe's Mössbauer splittings were mostly 1.6 to 3 times too large."}, "notes": ["The gradients are for atoms at rest. Vzz is the tensor's principal value of largest size. A coupling is the size of eQVzz/h, for the isotope's tabulated quadrupole moment Q (Stone, IAEA, INDC(NDS)-0833, 2021).", "The remaining notes are on the crystal's structure and ground state.", "r²SCAN+U can choose the wrong magnetic order, or give one to a crystal that really has none."], "caution": "The crystal's structure or ground state is in some doubt; see the notes after the results.", "structure": {"cell": {"a": 8.026}, "sites": [["Ba", "8c", 0.25, 0.25, 0.25], ["Fe", "4a", 0, 0, 0], ["Ru", "4b", 0.5, 0.5, 0.5], ["O", "24e", 0.2544, 0, 0]], "relaxed_in": "r²SCAN+U (U = 2.5 eV on Fe)", "starting_structure": "a calculated one from the Alexandria database"}, "values": {"sites": {"Ba": {"Vzz_1e21_V_per_m2": 0.25, "asymmetry": 0.0, "isotope": "137Ba", "quadrupole_coupling_size_MHz": 1.45, "highest_NQR_line_MHz": 0.724}, "Fe": {"Vzz_1e21_V_per_m2": 0.25, "asymmetry": 0.0}, "Ru": {"Vzz_1e21_V_per_m2": -0.143, "asymmetry": 0.0, "isotope": "101Ru", "quadrupole_coupling_size_MHz": 1.59, "highest_NQR_line_MHz": 0.476}, "O": {"Vzz_1e21_V_per_m2": 9.37, "asymmetry": 0.0, "Vzz_axis": "along ⟨100⟩ (along its bonds to Fe and Ru)", "isotope": "17O", "quadrupole_coupling_size_MHz": 5.8, "highest_NQR_line_MHz": 1.74}}}, "ground_state": {"method": "r²SCAN+U", "program": "dft", "energy_above_hull_meV_per_atom": 0, "magnetic_order": "antiferromagnetic"}, "notes_on_the_results": {"notes": ["Among the atoms of O, Vzz lies along 6 different directions.", "By Löwdin's projections, O's p orbital along the axis of Vzz holds 1.53 electrons, and the two across it 1.72 each on average. These counts move charge from anions to cations, so they compare only between sites with like neighbours, and to about 0.03 electron. In our tests an imbalance of under 0.2 electron followed the gradient poorly.", "The gradients are those of the magnetic state, whose order, uneven filling of the orbitals or slight distortion can give a site a gradient or an asymmetry that the structure's symmetry forbids. Where it makes a site's atoms differ, the largest is given. Vzz runs from +8.62 to +9.37 at O and from −0.21 to +0.25 at Ba. An NQR line leaves out the hyperfine field of that order, which would split it.", "The remaining notes are on the crystal's structure and ground state.", "In its magnetic order, a distortion shifts atoms by up to 0.05 Å, which is averaged out in the structure that is given.", "The crystal has moments on Ru, which has no U, and in our tests on such compounds the gap in r²SCAN+U was typically a third of HSE06's.", "The ground state leaves out spin–orbit coupling, which is strong on Ru, and can change or remove the moments, and with them the order and any gap."]}, "run_times": {"this_property": ["r²SCAN+U single point with electric field gradients (20 atoms, 196 k-points, spin-polarised): 31 s on 16 vCPUs (AMD EPYC).", "r²SCAN+U single point (20 atoms, 196 k-points, spin-polarised): 38 s on 16 vCPUs (AMD EPYC).", "Together these used 18 vCPU-minutes."]}}